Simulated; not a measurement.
{"formula": "K2Na2ZnAs2", "space_group": "R-3m", "property": "electric field gradients and quadrupole couplings", "method": {"name": "r²SCAN+rVV10", "program": "dft", "known_error": "In our tests on 74 crystals, 83 quadrupole couplings of various elements lay typically 10% from the measured ones, and within 25% four times in five, though small ones can be far off."}, "notes": ["The gradients are for atoms at rest. Vzz is the tensor's principal value of largest size. A coupling is the size of eQVzz/h, for the isotope's tabulated quadrupole moment Q (Stone, IAEA, INDC(NDS)-0833, 2021)."], "caution": "The crystal's structure or ground state is in some doubt; see the notes after the results.", "values": {"sites": {"K": {"Vzz_1e21_V_per_m2": 0.52, "asymmetry": 0.0, "isotope": "39K", "quadrupole_coupling_size_MHz": 0.752, "highest_NQR_line_MHz": 0.376}, "Na": {"Vzz_1e21_V_per_m2": 1.46, "asymmetry": 0.0, "isotope": "23Na", "quadrupole_coupling_size_MHz": 3.66, "highest_NQR_line_MHz": 1.83}, "Zn": {"Vzz_1e21_V_per_m2": -15.6, "asymmetry": 0.0, "isotope": "67Zn", "quadrupole_coupling_size_MHz": 46.1, "highest_NQR_line_MHz": 13.8}, "As": {"Vzz_1e21_V_per_m2": 5.52, "asymmetry": 0.0, "Vzz_axis": "along c (towards a neighbouring Zn)", "isotope": "75As", "quadrupole_coupling_size_MHz": 41.5, "highest_NQR_line_MHz": 20.7}}}, "structure": {"cell": {"a": 5.276, "c": 27.284}, "sites": [["K", "6c", 0, 0, 0.207], ["Na", "6c", 0, 0, 0.3871], ["Zn", "3a", 0, 0, 0], ["As", "6c", 0, 0, 0.0832]], "relaxed_in": "r²SCAN+rVV10", "starting_structure": "a calculated one from the Open Quantum Materials Database"}, "ground_state": {"method": "r²SCAN+rVV10", "program": "dft", "energy_above_hull_meV_per_atom": 42, "magnetic_order": "none"}, "notes_on_the_results": {"notes": ["By Löwdin's projections, As's p orbital along the axis of Vzz holds 1.47 electrons, and the two across it 1.64 each on average. These counts move charge from anions to cations, so they compare only between sites with like neighbours, and to about 0.03 electron. In our tests an imbalance of under 0.2 electron followed the gradient poorly.", "The remaining notes are on the crystal's structure and ground state.", "At its size, the gap in r²SCAN+rVV10 is typically 20 to 40% too narrow, by our tests, and can be under half the real one."]}, "run_times": {"this_property": ["r²SCAN+rVV10 single point with electric field gradients (7 atoms, 196 k-points): 9 s on 4 vCPUs (AMD EPYC).", "r²SCAN+rVV10 single point (7 atoms, 196 k-points): 12 s on 4 vCPUs (AMD EPYC).", "Together these used 84 vCPU-seconds."]}}